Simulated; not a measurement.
{"formula": "C3H3N7O3", "space_group": "P-1", "property": "refractive index and optical absorption", "method": {"name": "r²SCAN+rVV10 by independent particles, moved to HSE06's gap, without excitons, local fields, phonons or spin–orbit coupling", "program": "dft", "known_error": "In our tests on three crystals of molecules or rare-gas atoms the refractive index was 6 to 9% too high, partly because their relaxed cells are denser than the measured ones."}, "notes": ["Local fields, which are strong in a molecule or a molecular ion, would lower the index most along its bonds, and can halve the birefringence, though they hardly changed a carbonate's.", "The onsets rest on HSE06's gap, which is too narrow in such crystals, and leave out excitons, which lower a real edge and so take back much of that error, or reverse it. In our two tests, that gap lay 0.3 and 0.4 eV above the measured edge of absorption.", "Coordinates of k are in the reciprocal axes of the conventional cell.", "The remaining notes are on the crystal's structure and ground state.", "In a crystal of molecules, the gap in r²SCAN+rVV10 was typically 35 to 45% narrower than by G₀W₀ in our tests."], "structure": {"cell": {"a": 5.087, "b": 7.568, "c": 9.216, "alpha": 99.1, "beta": 96.38, "gamma": 105.51}, "sites": [["C", "2i", 0.0511, 0.2578, 0.1832], ["C", "2i", 0.1244, 0.8, 0.0422], ["C", "2i", 0.3284, 0.8491, 0.1806], ["H", "2i", 0.2448, 0.9057, 0.2756], ["H", "2i", 0.4559, 0.2631, 0.1289], ["H", "2i", 0.4798, 0.0526, 0.8325], ["O", "2i", 0.2493, 0.1342, 0.6337], ["O", "2i", 0.311, 0.4339, 0.6873], ["O", "2i", 0.3856, 0.6771, 0.204], ["N", "2i", 0.0894, 0.7225, 0.5972], ["N", "2i", 0.1103, 0.2875, 0.3361], ["N", "2i", 0.1377, 0.2099, 0.9546], ["N", "2i", 0.1898, 0.7706, 0.9027], ["N", "2i", 0.2481, 0.2472, 0.1001], ["N", "2i", 0.2478, 0.7276, 0.5207], ["N", "2i", 0.3699, 0.2919, 0.697]], "relaxed_in": "r²SCAN+rVV10", "starting_structure": "a measured one from the Crystallography Open Database"}, "values": {"refractive_index_at_long_wavelengths": 1.77, "electronic_permittivity": 3.14, "refractive_index_at_589_nm": 1.81, "refractive_index_at_589_nm_by_polarisation": {"nearly perpendicular to the ac plane": 1.62, "at 47° from a": 1.79, "at 41° from c": 2.01}, "birefringence_at_long_wavelengths": 0.345, "birefringence_at_589_nm": 0.386, "abbe_number": 26, "onset_of_direct_absorption_at_1_per_μm_eV": 4.3, "onset_above_band_gap_eV": 0.05, "onset_of_direct_absorption_at_10_per_μm_eV": 5.23, "direct_absorption_at_589_nm_per_μm": 0, "efficiency_of_an_ideal_solar_cell_0.5_μm_thick_by_direct_absorption_percent": 0.0}, "ground_state": {"method": "r²SCAN+rVV10", "program": "dft", "energy_above_hull_meV_per_atom": 579, "magnetic_order": "none"}, "notes_on_the_results": {"notes": ["Every transition is moved up by 0.98 eV, which makes the least direct gap 4.28 eV, as in HSE06. The band gap in HSE06 is 4.25 eV, and without phonons nothing is absorbed between the two.", "The transition across r²SCAN+rVV10's least direct gap, at a point near k = (0.37, 0.16, −0.17), is weak: its Kane energy 2|p|²/m is 0.05 eV, as a mean over polarisations. The first transition at that point whose mean Kane energy is 1 eV or more lies 1.03 eV higher.", "Some polarisation reaches 1 per μm at 4.28 eV, and at 5.39 eV all of them do, a spread of 1.11 eV. The first polarisation lies at 46° from c and the last at 23° from b, 55° apart. In between, the strongest absorption falls back to 1.1 per μm, at 4.92 eV.", "Up to 11 eV, the mean ε₂, smoothed by 0.1 eV, has 6 peaks, of which the lowest in energy and the most prominent are 0.24 at 4.5 eV, 5.8 at 5.5 eV, 3.3 at 7.2 eV and 4.1 at 7.8 eV."]}, "run_times": {"this_property": ["HSE06 single point with band energies (32 atoms, 16 k-points, bands at 6 k-points): 23 s on 16 vCPUs (AMD EPYC).", "r²SCAN+rVV10 single point with independent-particle optics (32 atoms, 72 k-points, 36-point k-mesh for the optics, 148 bands, k·p interpolation between the k-points): 30 s on 16 vCPUs (AMD EPYC).", "r²SCAN+rVV10 single point with independent-particle optics (32 atoms, 72 k-points, 1 k-point for the optics, 46 empty bands): 23 s on 16 vCPUs (AMD EPYC).", "Together these used 20 vCPU-minutes."]}}